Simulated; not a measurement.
{"formula": "BiGaHfO5", "space_group": "C2/c", "property": "effective masses", "method": {"name": "r²SCAN without spin–orbit coupling or phonons, as the bare bands' conductivity masses, averaged over each edge's carriers at 300 K", "program": "The DFT code and BoltzTraP2 26.3.1", "known_error": "Without spin–orbit coupling, masses in compounds of Tl, Pb, Bi, Po or At can be far off, and in our tests on two lead chalcogenides were about four times the measured ones or more."}, "notes": ["A carrier's mass is the harmonic mean over directions.", "The distance to the next band is the least at one k-point, among the states within 0.1 eV of the edge.", "Spin–orbit coupling on its heavy atoms can change the masses markedly.", "Coordinates of k are in the reciprocal axes of the conventional cell.", "The remaining notes are on the crystal's structure and ground state.", "With spin–orbit coupling a gap in r²SCAN is usually too narrow, so it needn't be nearer the real one than the gap without."], "values": {"electron_mass_mₑ": 1.1, "electron_masses_by_direction_mₑ": {"at 4° from [101]": 0.57, "along [10−1]": 1.9, "along b": 2.0}, "electron_density_of_states_mass_mₑ": 1.9, "effective_density_of_conduction_states_at_300_K_per_cm3": 6.7e+19, "conduction_bottom_at": "near k = (0.23, 0, −0.27)", "distance_to_the_next_conduction_band_eV": 1.2, "hole_mass_mₑ": 1.0, "hole_masses_by_direction_mₑ": {"at 14° from the normal to the bc plane": 0.7, "along b": 0.81, "at 14° from c": 3.2}, "hole_density_of_states_mass_mₑ": 1.2, "effective_density_of_valence_states_at_300_K_per_cm3": 3.2e+19, "valence_top_at": "Γ", "distance_to_the_next_valence_band_eV": 0.48}, "structure": {"cell": {"a": 6.813, "b": 9.294, "c": 7.462, "beta": 113.07}, "sites": [["Bi", "4e", 0, 0.3276, 0.25], ["Ga", "4e", 0, 0.678, 0.25], ["Hf", "4a", 0, 0, 0], ["O", "4e", 0, 0.0882, 0.25], ["O", "8f", 0.1156, 0.2067, 0.6142], ["O", "8f", 0.1847, 0.4446, 0.9284]], "relaxed_in": "r²SCAN", "starting_structure": "a calculated one from the Alexandria database"}, "ground_state": {"method": "r²SCAN", "program": "dft", "energy_above_hull_meV_per_atom": 80, "magnetic_order": "none"}, "notes_on_the_results": {"notes": ["The remaining notes are on the crystal's structure and ground state.", "Without spin–orbit coupling, a wide gap in r²SCAN of an oxide of Bi is typically within about 10% of the measured edge of absorption."]}, "run_times": {"this_property": ["r²SCAN single point with band energies, 5 runs (16 atoms, 45 k-points): from 11 s (bands at 88 k-points) to 31 s (bands at 277 k-points) on 16 vCPUs (AMD EPYC), summing to 1.9 min.", "r²SCAN single point with band energies (16 atoms, 45 k-points, bands at 1 k-point): 12 s on 4 vCPUs (AMD EPYC).", "BoltzTraP2, band interpolation and Boltzmann transport (16 atoms, 3 bands, 593 irreducible k-points): 10 s on 4 vCPUs (AMD EPYC).", "Together these used 32 vCPU-minutes."]}}